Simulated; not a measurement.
{"formula": "Mn2ThO6", "space_group": "C2/m", "property": "band gap", "method": {"name": "HSE06, without phonons or spin–orbit coupling, but for the values that name the coupling", "program": "dft", "known_error": "In our tests on 44 magnetic insulators of 3d metals, HSE06 missed the measured gap, mostly an edge of absorption, by 0.7 eV on average, and was usually too wide."}, "notes": ["Whether the gap is direct is judged in the zone of the magnetic cell, which is twice as large as the crystal's primitive cell and folds its bands.", "That is with the moments along c, and is only an estimate, since a magnet's band edges may be other states in the two methods.", "The remaining notes are on the crystal's structure and ground state.", "r²SCAN+U can choose the wrong magnetic order, or give one to a crystal that really has none."], "caution": "The crystal's structure or ground state is in some doubt; see the notes after the results.", "structure": {"cell": {"a": 9.475, "b": 3.787, "c": 7.006, "beta": 118.75}, "sites": [["Mn", "4i", 0.1714, 0, 0.585], ["Th", "2a", 0, 0, 0], ["O", "4i", 0.0227, 0, 0.6834], ["O", "4i", 0.289, 0, 0.4208], ["O", "4i", 0.3395, 0, 0.8693]], "relaxed_in": "r²SCAN+U (U = 1.7 eV on Mn)", "starting_structure": "a calculated one from the Open Quantum Materials Database"}, "values": {"band_gap_eV": 2.2, "gap_type": "indirect, but nearly direct", "least_direct_gap_eV": 2.22, "band_gap_with_spin_orbit_eV": 2.15, "sizes_of_the_largest_moments_within_atomic_spheres_μB": {"Mn": 2.58}}, "ground_state": {"method": "r²SCAN+U", "program": "dft", "energy_above_hull_meV_per_atom": 72, "band_gap_eV": 1.14, "band_gap_with_spin_orbit_eV": 1.1, "magnetic_order": "antiferromagnetic"}, "notes_on_the_results": {"notes": ["The gap with spin–orbit coupling is HSE06's, less the 0.05 eV that the coupling takes from the gap in r²SCAN+U on this structure.", "The remaining notes are on the crystal's structure and ground state.", "The crystal lies 72 meV per atom above another structure of this formula, one from our own calculations in space group P-31m."]}, "run_times": {"this_property": ["HSE06 single point with band energies (18 atoms, 36 k-points, bands at 7 k-points, spin-polarised): 62 s on 16 vCPUs (Intel Xeon)."]}}